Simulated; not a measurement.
{"formula": "Ca2Pt3Ga4Si", "space_group": "P-4m2", "property": "relaxed structure and formation energy", "method": {"name": "r²SCAN", "program": "our DFT code", "known_error": "On alloys and other crystals with few anions or none in our tests, it missed measured formation enthalpies by 0.05 eV per atom and volumes by 1.5% on average. Its competing phases and elements may have used any of our builds. Put on one zero, their energies agreed within 0.13 meV per atom in nine of ten, but about one magnetic run in fifty ended in another state."}, "notes": ["A learned potential took the relaxation's first steps, and DFT finished it. No distortion of lower symmetry was looked for, except any that an order of spins or orbitals brings, so the crystal may be unstable against one.", "The values with spin–orbit coupling rest on a further run, with no atom moved. All the others leave it out. In our tests on six compounds, our DFT code and VASP differed by 0.01 eV per atom on average in the coupling's effect on the formation energy.", "The hull is built from a list of measured and predicted phases of these elements, in the same method. Most of those were relaxed by a learned potential and then loosely by DFT, which in a few left the potential's cell as it was.", "In our tests the cohesive energies of 22 transition metals missed by 0.4 eV per atom on average, and a compound carries its elements' errors in proportion.", "The states at the Fermi level are averaged over about 0.1 eV.", "A label such as Pt1 counts that element's sites, in the structure's order.", "The formation energy is relative to fcc Ca, fcc Pt, α-Ga and diamond Si.", "Our list of phases has no other structure of this formula, so none was compared."], "structure": {"cell": {"a": 4.125, "c": 10.906}, "sites": [["Ca", "2g", 0, 0.5, 0.2479], ["Pt", "1a", 0, 0, 0], ["Pt", "2g", 0, 0.5, 0.6341], ["Ga", "1c", 0.5, 0.5, 0.5], ["Ga", "1d", 0, 0, 0.5], ["Ga", "2g", 0, 0.5, 0.8624], ["Si", "1b", 0.5, 0.5, 0]], "relaxed_in": "r²SCAN", "before_relaxation": {"source": "a calculated one from the Alexandria database", "space_group": "P-4m2", "cell": {"a": 4.204, "c": 10.832}, "sites": [["Ca", "2g", 0, 0.5, 0.2474], ["Pt", "1a", 0, 0, 0], ["Pt", "2g", 0, 0.5, 0.6339], ["Ga", "1c", 0.5, 0.5, 0.5], ["Ga", "1d", 0, 0, 0.5], ["Ga", "2g", 0, 0.5, 0.8636], ["Si", "1b", 0.5, 0.5, 0]]}}, "values": {"formation_energy_eV_per_atom": -0.794, "energy_above_hull_meV_per_atom": 86, "cohesive_energy_eV_per_atom": 4.52, "band_gap_eV": 0.0, "states_at_fermi_level_per_eV_per_atom": 0.38, "unenhanced_sommerfeld_coefficient_mJ_per_K2_per_mol_of_atoms": 0.9, "density_g_per_cm3": 8.7, "volume_Å3_per_atom": 18.56, "magnetic_order": "none", "formation_energy_with_spin_orbit_eV_per_atom": -0.777, "band_gap_with_spin_orbit_eV": 0.0, "states_at_fermi_level_with_spin_orbit_per_eV_per_atom": 0.39, "dimensions_of_bonding": 3, "is_polar": false, "nearest_neighbours_Å": {"Pt–Ga": 2.49, "Ga–Si": 2.55, "Ca–Ga": 3.16}, "neighbours": {"Ca": "8 Ga (4 at 3.16 and 4 at 3.44 Å), 6 Pt (4 at 3.19 and 2 at 3.40 Å) and 2 Si at 3.40 Å", "Pt1": "4 Ga at 2.55 Å, 4 Si at 2.92 Å and 4 Ca at 3.40 Å [distorted cuboctahedron]", "Pt2": "5 Ga (1 at 2.49 and 4 at 2.53 Å) and 4 Ca at 3.19 Å", "Ga1 and Ga2": "4 Pt at 2.53 Å, 4 Ga at 2.92 Å and 4 Ca at 3.44 Å [distorted cuboctahedron]", "Ga3": "3 Pt (1 at 2.49 and 2 at 2.55 Å), 2 Si at 2.55 Å and 4 Ca at 3.16 Å", "Si": "4 Ga at 2.55 Å, 4 Pt at 2.92 Å and 4 Ca at 3.40 Å [distorted cuboctahedron]"}, "lowest_mixture_of_other_formulas": [{"formula": "CaPtGa3", "space_group": "Cmcm", "share_of_atoms": 0.5, "formation_energy_eV_per_atom": -0.751, "structure_is_by_analogy": true}, {"formula": "CaPt2GaSi", "space_group": "P4/nmm", "share_of_atoms": 0.5, "formation_energy_eV_per_atom": -1.009, "structure_is_from": "OQMD"}], "energy_above_that_mixture_meV_per_atom": 86}, "notes_on_the_results": {"notes": ["No lower state came from starting with parallel or opposed spins."]}, "run_times": {"relaxation_and_ground_state": ["The learned potential PET-MAD, first guess at the structure, which DFT may not use (10 atoms): 13 s on 4 vCPUs (AMD EPYC).", "Our DFT code, r²SCAN single point, 9 runs (10 atoms): from 10 s (196 k-points, light settings) to 28 s (196 k-points, spin-polarised, light settings) on 4 vCPUs (AMD EPYC), summing to 2.5 min.", "Our DFT code, r²SCAN single point, 3 runs (20 atoms, spin-polarised, light settings): from 11 s (98 k-points) to 24 s (108 k-points) on 16 vCPUs, summing to 47 s.", "Our DFT code, r²SCAN relaxation (10 atoms, 196 k-points, 6 steps): 32 s on 4 vCPUs (AMD EPYC).", "Our DFT code, r²SCAN single point with band energies (10 atoms, 256 k-points, bands at 126 k-points): 9 s on 16 vCPUs (Intel Xeon).", "Our DFT code, r²SCAN single point with density of states (10 atoms, 147 k-points, 1,176-point k-mesh for the density of states): 18 s on 4 vCPUs (AMD EPYC).", "Our DFT code, r²SCAN+SOC single point with density of states (10 atoms, 147 k-points, 1,176-point k-mesh for the density of states): 38 s on 16 vCPUs (AMD EPYC).", "Together these used 39 vCPU-minutes."]}}